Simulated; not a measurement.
{"formula": "Na3TlO2", "space_group": "Pnma", "property": "spin–orbit splittings at the band edges", "method": {"name": "r²SCAN with spin–orbit coupling", "program": "dft", "known_error": "In our tests on 11 semiconductors with no atom heavier than tellurium, r²SCAN's split-off energies were typically 5% under the measured ones (in Carrier and Wei, arXiv:cond-mat/0403409), while its gaps are usually too narrow, and its spin splittings have had only one test against measurement (Sakano et al., arXiv:1205.3005)."}, "notes": ["The bands, and so the gap, were made self-consistent with spin–orbit coupling, with no atom moved.", "The crystal has an inversion, which with time reversal keeps every level twofold, so no band's spins are split.", "Coordinates of k are in the reciprocal axes of the conventional cell.", "The remaining notes are on the crystal's structure and ground state.", "The gap in r²SCAN is typically 20 to 30% too narrow, by our tests."], "values": {"r²SCAN_gap_without_the_coupling_eV": 2.27, "r²SCAN_gap_with_the_coupling_eV": 2.22, "valence_top_at": "zone-boundary point k = (0.5, 0, 0.5)", "conduction_bottom_at": "near k = (0, 0.29, 0)", "valence_spin_splitting_meV": 0, "valence_spin_splitting_coefficient_α_eV_Å": 0, "conduction_spin_splitting_meV": 0, "conduction_spin_splitting_coefficient_α_eV_Å": 0}, "structure": {"cell": {"a": 11.419, "b": 6.68, "c": 5.347}, "sites": [["Na", "4c", 0.0769, 0.25, 0.2528], ["Na", "8d", 0.1662, -0.0019, 0.7522], ["Tl", "4c", 0.4093, 0.25, 0.7401], ["O", "4a", 0, 0, 0], ["O", "4c", 0.2427, 0.25, 0.4916]], "relaxed_in": "r²SCAN", "starting_structure": "a measured one from the Crystallography Open Database"}, "ground_state": {"method": "r²SCAN", "program": "dft", "energy_above_hull_meV_per_atom": 0, "magnetic_order": "none"}, "notes_on_the_results": {"notes": ["Without the coupling, neither edge is a threefold level that lies clear of the other bands, so no split-off energy is given."]}, "run_times": {"this_property": ["r²SCAN+SOC single point with band energies (24 atoms, 24 k-points, with a search for the band edges over many further k-points): 16 s on 16 vCPUs (AMD EPYC)."]}}